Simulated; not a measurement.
{"formula": "BeS", "space_group": "P6_3mc", "property": "Seebeck coefficient against doping and temperature", "of": {"carriers": "electrons"}, "method": {"name": "Boltzmann equation at a constant relaxation time, on HSE06's bands with spin–orbit coupling, as our own script fitted them to its levels and r²SCAN's", "program": "The DFT code and BoltzTraP2 26.3.1", "known_error": "In our only tests with gaps over 1 eV in r²SCAN, on three oxides and TiCoSb, whose gaps reach 2.2 eV, it fell short of all 14 measured coefficients, typically by a third. Our checks add no k-points between the lines that a note describes, so a value can occasionally be off by several times what they show, above all where many bands cross near an edge, as in a supercell."}, "notes": ["Each mass is that of one parabolic band with as many electrons and the same conductivity or Seebeck coefficient.", "The values without an axis are for grains of all orientations side by side.", "While one sign of carrier conducts, the coefficient depends on how the relaxation time changes with energy, and not on its length. The second set of values has scattering in proportion to the density of states, which in doped crystals missed measurements by more, nearly always falling short, and sometimes had the wrong sign.", "The highest power factor is sought among the dopings of 10¹⁷ to 10²¹ per cm³ that give the coefficient the carriers' own sign, and leave the Fermi level within 0.5 eV of the gap.", "Doping only moves the Fermi level in the static crystal's bands, which is crude at 10²¹ per cm³. Phonon drag and polarons are left out, and whether the crystal can be so doped or so heated isn't calculated.", "The remaining notes are on the crystal's structure and ground state.", "The gap in r²SCAN is typically 20 to 30% too narrow, by our tests."], "structure": {"cell": {"a": 3.442, "c": 39.393}, "sites": [["Be", "2a", 0, 0, 0], ["Be", "2a", 0, 0, 0.2141], ["Be", "2b", "1/3", "2/3", 0.0714], ["Be", "2b", "1/3", "2/3", 0.2855], ["Be", "2b", "1/3", "2/3", 0.4286], ["Be", "2b", "1/3", "2/3", 0.6428], ["Be", "2b", "1/3", "2/3", 0.857], ["S", "2a", 0, 0, 0.0535], ["S", "2a", 0, 0, 0.2677], ["S", "2b", "1/3", "2/3", 0.1249], ["S", "2b", "1/3", "2/3", 0.339], ["S", "2b", "1/3", "2/3", 0.4821], ["S", "2b", "1/3", "2/3", 0.6963], ["S", "2b", "1/3", "2/3", 0.9107]], "relaxed_in": "r²SCAN", "starting_structure": "a guess, made by putting other elements into another crystal's structure, and relaxing or resizing it with learned potentials"}, "values": {"net_doping_per_cm3": [1e+18, 1e+19, 1e+20, 1e+21], "seebeck_coefficient_microvolt_per_K": {"300 K": [-500, -304, -126, -22], "600 K": [-580, -382, -190, -48], "900 K": [-624, -426, -230, -74]}, "seebeck_coefficient_with_scattering_by_density_of_states_microvolt_per_K": {"300 K": [-453, -259, -101, -1], "600 K": [-550, -353, -169, -13], "900 K": [-597, -400, -207, -31]}, "seebeck_coefficient_by_axis_microvolt_per_K": {"a": {"300 K": [-508, -312, -133, -21], "600 K": [-587, -389, -196, -47], "900 K": [-629, -431, -235, -74]}, "c": {"300 K": [null, null, null, null], "600 K": [null, null, null, null], "900 K": [null, null, null, null]}}, "conductivity_over_relaxation_time_1e18_per_ohm_m_s": {"300 K": [0.057, 0.56, 5.3, 42], "600 K": [0.052, 0.52, 5.0, 42], "900 K": [0.049, 0.49, 4.8, 42]}, "conductivity_over_relaxation_time_by_axis_1e18_per_ohm_m_s": {"a": {"300 K": [0.072, 0.72, 7.1, 61], "600 K": [0.07, 0.7, 6.9, 61], "900 K": [0.068, 0.68, 6.7, 60]}, "c": {"300 K": [null, null, null, null], "600 K": [null, null, null, null], "900 K": [null, null, null, null]}}, "fermi_level_above_the_conduction_band_bottom_eV": {"300 K": [-0.09, -0.02, 0.06, 0.38], "600 K": [-0.23, -0.11, 0.03, 0.37], "900 K": [-0.39, -0.21, -0.01, 0.35]}, "conductivity_mass_in_electron_masses": {"300 K": [0.5, 0.5, 0.53, 0.67], "600 K": [0.54, 0.54, 0.56, 0.67], "900 K": [0.57, 0.57, 0.59, 0.68]}, "seebeck_mass_in_electron_masses": {"300 K": [1.1, 1.1, 1.0, 0.72], "600 K": [0.98, 0.98, 0.95, 0.81], "900 K": [0.91, 0.91, 0.89, 0.86]}, "highest_power_factor_over_relaxation_time_1e10_W_per_m_K2_s": {"300 K": 8.7, "600 K": 19, "900 K": 29}, "doping_at_that_power_factor_per_cm3": {"300 K": 7e+19, "600 K": 1e+20, "900 K": 2e+20}, "seebeck_coefficient_at_that_power_factor_microvolt_per_K": {"300 K": -148, "600 K": -163, "900 K": -162}, "gap_of_these_bands_eV": 4.17}, "ground_state": {"method": "r²SCAN", "program": "dft", "energy_above_hull_meV_per_atom": 0, "magnetic_order": "none"}, "notes_on_the_results": {"notes": ["The bands are r²SCAN's, corrected by a fit to HSE06's own levels at 35 k-points. Near the edges the fit misses a point that is left out of it by about 1 meV, on average.", "The bands have a gap of 4.17 eV, against a gap of 3.67 eV in r²SCAN with spin–orbit coupling.", "The sums count the calculated bands' states within 1.2 eV of the band edges, with BoltzTraP2's limit on the Fermi function's argument (fd._FD_XMAX) set to 60. For the second set, our script finds the mean squared velocity at each energy in bins of 0.005 meV, on up to eight randomly shifted k-meshes.", "BoltzTraP2 interpolated the bands from 266 k-points that symmetry leaves distinct, and misses further points near the edges by about 4 meV. The crystal's lattice planes lie up to 39.4 Å apart, so each k-point near a band edge was put on a line of 16 across the zone, at right angles to those planes. As a check, the sums were repeated with lines of half as many, and with a Fourier series that is smoother from one line to the next, each time with other random shifts. That changes the given tables of Seebeck coefficients and conductivities by 5% or less, with a coefficient's size taken as at least 86 μV/K and at most 500. Any that it changes by over 5%, or doesn't give, is null, as is an axis's coefficient wherever its conductivity is. So is any mass or power factor that rests on one, or itself changes by over 10%, or whose best doping isn't settled."]}, "run_times": {"this_property": ["r²SCAN+SOC single point with band energies, 4 runs (28 atoms, 49 k-points): from 18 s (bands at 5 k-points) to 62 s (bands at 71 k-points) on 16 vCPUs (AMD EPYC), summing to 2.2 min.", "Gaussian-process model of a hybrid's correction to the bands, 3 runs: 1 to 2 s each on 4 vCPUs (AMD EPYC), summing to 5 s.", "HSE06+SOC single point with band energies, 3 runs (28 atoms, 25 k-points, light settings): from 2.4 min to 3.8 min (both of those: bands at 9 k-points) on 32 vCPUs (AMD EPYC), summing to 9.2 min.", "r²SCAN+SOC single point with band energies, 2 runs (28 atoms, 49 k-points, bands at 104 k-points): 3.6 to 4.8 min each on 16 vCPUs (Intel Xeon).", "BoltzTraP2, band interpolation and Boltzmann transport, 3 runs (28 atoms, 76 bands): from 2.8 min (150 irreducible k-points) to 7.8 min (266 irreducible k-points) on 4 vCPUs (AMD EPYC), summing to 18 min.", "Together these used 9.0 vCPU-hours."]}}